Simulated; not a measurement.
{"formula": "CaMgGa6", "space_group": "Pmm2", "property": "electric field gradients and quadrupole couplings", "method": {"name": "r²SCAN", "program": "dft", "known_error": "In our tests on 74 crystals, 83 quadrupole couplings of various elements lay typically 10% from the measured ones, and within 25% four times in five, though small ones can be far off."}, "notes": ["The gradients are for atoms at rest. Vzz is the tensor's principal value of largest size. A coupling is the size of eQVzz/h, for the isotope's tabulated quadrupole moment Q (Stone, IAEA, INDC(NDS)-0833, 2021). A site's number counts its element's sites in the structure's order."], "caution": "Some of these results are doubtful; see the notes after them.", "values": {"sites": {"Ca": {"Vzz_1e21_V_per_m2": -0.86, "asymmetry": 0.68, "isotope": "43Ca", "quadrupole_coupling_size_MHz": 0.846, "highest_NQR_line_MHz": 0.172}, "Mg": {"Vzz_1e21_V_per_m2": 0.3, "asymmetry": 0.05, "isotope": "25Mg", "quadrupole_coupling_size_MHz": 1.46, "highest_NQR_line_MHz": 0.437}, "Ga1": {"Vzz_1e21_V_per_m2": 1.66, "asymmetry": 0.66, "Vzz_axis": "along c", "isotope": "69Ga", "quadrupole_coupling_size_MHz": 6.86, "highest_NQR_line_MHz": 3.67}, "Ga2": {"Vzz_1e21_V_per_m2": 2.97, "asymmetry": 0.06, "Vzz_axis": "along b", "isotope": "69Ga", "quadrupole_coupling_size_MHz": 12.3, "highest_NQR_line_MHz": 6.14}, "Ga3": {"Vzz_1e21_V_per_m2": -1.57, "asymmetry": 0.97, "isotope": "69Ga", "quadrupole_coupling_size_MHz": 6.49, "highest_NQR_line_MHz": 3.72}, "Ga4": {"Vzz_1e21_V_per_m2": 0.83, "asymmetry": 0.85, "Vzz_axis": "at 15° to its shortest bond (to Ga)", "isotope": "69Ga", "quadrupole_coupling_size_MHz": 3.42, "highest_NQR_line_MHz": 1.9}}}, "structure": {"cell": {"a": 4.068, "b": 5.826, "c": 6.663}, "sites": [["Ca", "1a", 0, 0, 0], ["Mg", "1d", 0.5, 0.5, 0.1223], ["Ga", "1b", 0, 0.5, 0.8042], ["Ga", "1c", 0.5, 0, 0.3371], ["Ga", "2g", 0, 0.2792, 0.4236], ["Ga", "2h", 0.5, 0.2259, 0.7059]], "relaxed_in": "r²SCAN", "starting_structure": "a calculated one from the Alexandria database"}, "ground_state": {"method": "r²SCAN", "program": "dft", "energy_above_hull_meV_per_atom": 116, "magnetic_order": "none"}, "notes_on_the_results": {"notes": ["At Ga4, a coarser mesh of k-points changes the gradient by 11%.", "By Löwdin's projections, Ga1's p orbital along the axis of Vzz holds 0.85 electrons, and the two across it 0.78 each on average; Ga2's p orbital along the axis of Vzz holds 0.77 electrons, and the two across it 0.79 each on average; Ga3's p orbital along the axis of Vzz holds 0.68 electrons, and the two across it 0.71 each on average. These counts move charge from anions to cations, so they compare only between sites with like neighbours, and to about 0.03 electron. In our tests an imbalance of under 0.2 electron followed the gradient poorly.", "At Ca and Mg, a coarser mesh of k-points may change the gradient by up to a quarter, or by 0.04 × 10²¹ V/m² where it is small.", "Where the asymmetry is near 1, Vzz's sign and axis say little.", "The remaining notes are on the crystal's structure and ground state.", "The crystal's relaxation moved far from the starting structure."]}, "run_times": {"this_property": ["r²SCAN single point with electric field gradients, 2 runs (8 atoms): 35 s (1,170 k-points) and 81 s (2,520 k-points) on 16 vCPUs (Intel Xeon).", "r²SCAN single point (8 atoms, 540 k-points): 38 s on 4 vCPUs (Intel Xeon).", "Together these used 33 vCPU-minutes."]}}